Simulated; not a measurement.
{"formula": "HfFeAl4", "space_group": "Pmma", "property": "electric field gradients and quadrupole couplings", "method": {"name": "r²SCAN", "program": "dft", "known_error": "In our tests on 74 crystals, none a known magnet or with a U, 83 quadrupole couplings lay typically 10% from the measured ones, but small ones can be far off, and in four salts with nearly degenerate d orbitals Fe's Mössbauer splittings were mostly 1.6 to 3 times too large."}, "notes": ["The gradients are for atoms at rest. Vzz is the tensor's principal value of largest size. A coupling is the size of eQVzz/h, for the isotope's tabulated quadrupole moment Q (Stone, IAEA, INDC(NDS)-0833, 2021). A site's number counts its element's sites in the structure's order.", "Spin–orbit coupling is left out, which can move the gradients at and beside Hf. In our tests it moved some heavy elements' by next to nothing, and Bi's in Bi₂Se₃ by over half.", "The gradients are those of the magnetic state, whose order, uneven filling of the orbitals or slight distortion can give a site a gradient or an asymmetry that the structure's symmetry forbids. Where it makes a site's atoms differ, the largest is given. An NQR line leaves out the hyperfine field of that order, which would split it.", "The remaining notes are on the crystal's structure and ground state.", "r²SCAN puts the magnetic metals Cr, Fe and Co too low in energy beside many of their compounds, so one that has been made can seem unstable, most of all where that element is among its competing phases.", "r²SCAN can give a metal moments that are too large, or that the real one lacks, and can choose the wrong order."], "caution": "Some of these results are doubtful; see the notes after them.", "structure": {"cell": {"a": 7.428, "b": 3.916, "c": 6.446}, "sites": [["Hf", "2e", 0.25, 0, 0.3882], ["Fe", "2e", 0.25, 0, 0.7891], ["Al", "2a", 0, 0, 0], ["Al", "2f", 0.25, 0.5, 0.0456], ["Al", "4j", 0.0652, 0.5, 0.6868]], "relaxed_in": "r²SCAN", "starting_structure": "a calculated one from the Alexandria database"}, "values": {"sites": {"Hf": {"Vzz_1e21_V_per_m2": 15.5, "asymmetry": 0.91, "isotope": "177Hf", "quadrupole_coupling_size_MHz": 1262, "highest_NQR_line_MHz": 246}, "Fe": {"Vzz_1e21_V_per_m2": -3.54, "asymmetry": 0.07}, "Al1": {"Vzz_1e21_V_per_m2": -4.62, "asymmetry": 0.07, "Vzz_axis": "towards a neighbouring Fe", "isotope": "27Al", "quadrupole_coupling_size_MHz": 16.4, "highest_NQR_line_MHz": 4.91}, "Al2": {"Vzz_1e21_V_per_m2": 1.85, "asymmetry": 0.66, "Vzz_axis": "along a", "isotope": "27Al", "quadrupole_coupling_size_MHz": 6.55, "highest_NQR_line_MHz": 1.83}, "Al3": {"Vzz_1e21_V_per_m2": 1.81, "asymmetry": 0.6, "Vzz_axis": "at 82° to its shortest bond (to Fe)", "isotope": "27Al", "quadrupole_coupling_size_MHz": 6.4, "highest_NQR_line_MHz": 1.81}}}, "ground_state": {"method": "r²SCAN", "program": "dft", "energy_above_hull_meV_per_atom": 141, "magnetic_order": "antiferromagnetic"}, "notes_on_the_results": {"notes": ["By Löwdin's projections, Al1's p orbital along the axis of Vzz holds 0.84 electrons, and the two across it 0.70 each on average; Al2's p orbital along the axis of Vzz holds 0.68 electrons, and the two across it 0.80 each on average; Al3's p orbital along the axis of Vzz holds 0.72 electrons, and the two across it 0.80 each on average. These counts move charge from anions to cations, so they compare only between sites with like neighbours, and to about 0.03 electron. In our tests an imbalance of under 0.2 electron followed the gradient poorly.", "At Hf and Fe, a coarser mesh of k-points may change the gradient by up to a quarter, or by 0.04 × 10²¹ V/m² where it is small.", "Where the asymmetry is near 1, Vzz's sign and axis say little."]}, "run_times": {"this_property": ["r²SCAN single point with electric field gradients, 2 runs (24 atoms, spin-polarised): 25 s (240 k-points) and 47 s (504 k-points) on 16 vCPUs (AMD EPYC).", "r²SCAN single point (24 atoms, 240 k-points, spin-polarised): 47 s on 16 vCPUs (Intel Xeon).", "Together these used 32 vCPU-minutes."]}}